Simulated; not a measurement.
{"formula": "Y2RuIr3Ge4", "space_group": "P-4m2", "property": "relaxed structure and formation energy", "method": {"name": "r²SCAN", "program": "dft", "known_error": "On alloys and other crystals with few anions or none in our tests, it missed measured formation enthalpies by 0.05 eV per atom and volumes by 1.5% on average. Its competing phases and elements may have used any of our builds. Put on one zero, their energies agreed within 0.13 meV per atom in nine of ten, but about one magnetic run in fifty ended in another state."}, "notes": ["A learned potential took the relaxation's first steps, and DFT finished it. No distortion of lower symmetry was looked for, except any that an order of spins or orbitals brings, so the crystal may be unstable against one.", "The values with spin–orbit coupling rest on a further run, with no atom moved. All the others leave it out.", "The hull is built from a list of measured and predicted phases of these elements, in the same method. Most of those were relaxed by a learned potential and then loosely by DFT, which in a few left the potential's cell as it was.", "In our tests the cohesive energies of 22 transition metals missed by 0.4 eV per atom on average, and a compound carries its elements' errors in proportion.", "The states at the Fermi level are averaged over about 0.1 eV.", "A label such as Ir1 counts that element's sites, in the structure's order.", "The formation energy is relative to hcp Y (ferromagnetic in r²SCAN, unlike the real metal; the moments lower that metal by about 40 meV per Y atom), hcp Ru, fcc Ir and diamond Ge.", "Our list of phases has no other structure of this formula, so none was compared."], "values": {"formation_energy_eV_per_atom": -0.797, "energy_above_hull_meV_per_atom": 35, "cohesive_energy_eV_per_atom": 5.94, "band_gap_eV": 0.0, "states_at_fermi_level_per_eV_per_atom": 0.44, "unenhanced_sommerfeld_coefficient_mJ_per_K2_per_mol_of_atoms": 1.04, "density_g_per_cm3": 10.73, "volume_Å3_per_atom": 17.74, "magnetic_order": "none", "formation_energy_with_spin_orbit_eV_per_atom": -0.789, "band_gap_with_spin_orbit_eV": 0.0, "states_at_fermi_level_with_spin_orbit_per_eV_per_atom": 0.42, "dimensions_of_bonding": 3, "is_polar": false, "nearest_neighbours_Å": {"Ir–Ge": 2.42, "Ru–Ge": 2.46, "Y–Ge": 3.24}, "neighbours": {"Y": "8 Ge (4 at 3.24 and 4 at 3.26 Å), 6 Ir at 3.24 Å and 2 Ru at 3.24 Å [1 more Ge at 3.69 Å]", "Ru": "4 Ge at 2.46 Å, 4 Ir at 3.00 Å and 4 Y at 3.24 Å", "Ir1": "4 Ge at 2.46 Å, 4 Ru at 3.00 Å and 4 Y at 3.24 Å", "Ir2": "5 Ge (1 at 2.42 and 4 at 2.47 Å) and 4 Y at 3.24 Å", "Ge1 and Ge2": "4 Ir at 2.47 Å, 4 Ge at 3.00 Å and 4 Y at 3.26 Å", "Ge3": "3 Ir (1 at 2.42 and 2 at 2.46 Å), 2 Ru at 2.46 Å and 4 Y at 3.24 Å [1 more Y at 3.69 Å]"}, "shortest_distances_of_other_pairs_Å": {"Ir–Ir": 3.92}, "lowest_mixture_of_other_formulas": [{"formula": "Y4Ir7Ge6", "space_group": "Im-3m", "share_of_atoms": 0.567, "formation_energy_eV_per_atom": -0.942, "structure_is_by_analogy": true}, {"formula": "YRuIrGe2", "space_group": "I-4m2", "share_of_atoms": 0.278, "formation_energy_eV_per_atom": -0.804, "structure_is_by_analogy": true}, {"formula": "Ru2Ge3", "space_group": "Pbcn", "share_of_atoms": 0.111, "formation_energy_eV_per_atom": -0.326, "structure_is_from": "the Materials Project"}, {"formula": "YIrGe2", "space_group": "Immm", "share_of_atoms": 0.044, "formation_energy_eV_per_atom": -0.875, "structure_is_from": "the Materials Project"}], "energy_above_that_mixture_meV_per_atom": 35}, "structure": {"cell": {"a": 4.247, "c": 9.834}, "sites": [["Y", "2g", 0, 0.5, 0.2489], ["Ru", "1a", 0, 0, 0], ["Ir", "1b", 0.5, 0.5, 0], ["Ir", "2g", 0, 0.5, 0.6278], ["Ge", "1c", 0.5, 0.5, 0.5], ["Ge", "1d", 0, 0, 0.5], ["Ge", "2g", 0, 0.5, 0.8736]], "relaxed_in": "r²SCAN", "before_relaxation": {"source": "a calculated one from the Alexandria database", "space_group": "P-4m2", "cell": {"a": 4.278, "c": 9.923}, "sites": [["Y", "2g", 0, 0.5, 0.25], ["Ru", "1a", 0, 0, 0], ["Ir", "1b", 0.5, 0.5, 0], ["Ir", "2g", 0, 0.5, 0.628], ["Ge", "1c", 0.5, 0.5, 0.5], ["Ge", "1d", 0, 0, 0.5], ["Ge", "2g", 0, 0.5, 0.8731]]}}, "notes_on_the_results": {"notes": ["No lower state came from starting with parallel spins."]}, "run_times": {"relaxation_and_ground_state": ["The learned potential PET-MAD, first guess at the structure, which DFT may not use (10 atoms): 16 s on 4 vCPUs (AMD EPYC).", "r²SCAN single point, 5 runs (10 atoms): from 8 s (196 k-points, light settings) to 22 s (486 k-points) on 4 vCPUs (AMD EPYC), summing to 75 s.", "r²SCAN relaxation (10 atoms, 216 k-points, 5 steps): 23 s on 4 vCPUs (AMD EPYC).", "r²SCAN single point with band energies (10 atoms, 256 k-points, bands at 126 k-points): 12 s on 16 vCPUs (AMD EPYC).", "r²SCAN single point with density of states (10 atoms, 147 k-points, 1,176-point k-mesh for the density of states): 29 s on 4 vCPUs (AMD EPYC).", "r²SCAN+SOC single point with density of states (10 atoms, 147 k-points, 1,176-point k-mesh for the density of states): 34 s on 16 vCPUs (AMD EPYC).", "Together these used 22 vCPU-minutes."]}}